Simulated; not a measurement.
{"formula": "GaCrSe3", "space_group": "P2_1/m", "property": "band gap", "method": {"name": "HSE06, without phonons or spin–orbit coupling", "program": "dft", "known_error": "In our tests on 44 magnetic insulators of 3d metals, HSE06 missed the measured gap, mostly an edge of absorption, by 0.7 eV on average, and was usually too wide."}, "notes": ["Whether the gap is direct is judged in the zone of the magnetic cell, which is twice as large as the crystal's primitive cell and folds its bands.", "HSE06 can open a false gap in a magnetic chalcogenide, pnictide or intermetallic compound of V, Cr, Fe, Co or Ni that is really a metal, or make a real gap far too wide: in one of our tests three times the measured one.", "The remaining notes are on the crystal's structure and ground state.", "r²SCAN+rVV10 can choose the wrong magnetic order, or give one to a crystal that really has none."], "values": {"band_gap_eV": 1.53, "gap_type": "direct", "least_direct_gap_eV": 1.53}, "structure": {"cell": {"a": 6.293, "b": 3.725, "c": 10.079, "beta": 97.06}, "sites": [["Ga", "2e", 0.0032, 0.25, 0.2438], ["Cr", "2e", 0.5358, 0.25, 0.6633], ["Se", "2e", 0.2674, 0.25, 0.4488], ["Se", "2e", 0.6287, 0.25, 0.2134], ["Se", "2e", 0.8361, 0.25, 0.858]], "relaxed_in": "r²SCAN+rVV10", "starting_structure": "a calculated one from the Alexandria database"}, "ground_state": {"method": "r²SCAN+rVV10", "program": "dft", "energy_above_hull_meV_per_atom": 57, "band_gap_eV": 1.04, "magnetic_order": "antiferromagnetic"}, "notes_on_the_results": {"notes": ["The remaining notes are on the crystal's structure and ground state.", "The crystal lies 57 meV per atom above another structure of this formula, a measured one (COD 1540345) in space group Pnma."]}, "run_times": {"this_property": ["HSE06 single point with band energies, 2 runs (20 atoms, 18 k-points, bands at 8 k-points, spin-polarised): 62 to 90 s each on 16 vCPUs (AMD EPYC).", "PBEsol+U single point, 6 runs (20 atoms, 6 k-points, spin-polarised): 9 to 13 s each on 4 vCPUs (AMD EPYC), summing to 69 s.", "PBEsol+U search for the lowest filling of the orbitals (20 atoms, 6 k-points, spin-polarised, light settings): 8 s on 4 vCPUs (AMD EPYC).", "Together these used 46 vCPU-minutes."]}}